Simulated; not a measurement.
{"material": "amorphous Si₆₂Ca₃₈ oxynitride with 9% N", "family": "silicate glasses and oxynitrides", "design": {"base": "Si", "second": "Ca", "second_percent": 38, "third": null, "third_percent": 0, "fourth": null, "fourth_percent": 0, "nitrogen": 9}, "nominal_atomic_percent": {"Ca": 14.9, "N": 5.47, "O": 55.32, "Si": 24.31}, "method": "One cell of this glass, which learned potentials quenched from the melt and DFT then relaxed. One cell's values scatter about the glass's. Springs kept the hot anions from pairing. So fast a quench leaves more disorder than a real glass has, and the composition may really crystallise or unmix. VASP then calculated the cells in r²SCAN+rVV10 at one k-point, without spin. A cell counts as relaxed if no force is over 0.15 eV/Å. A learned potential proposes how the ions follow a strain or a field, and directions in which it slides are pinned. That can leave one cell's modulus a fifth too high. The moduli are Voigt's averages, an upper bound. Neighbours are counted within 1.32 times the cation's usual distance to its three nearest anions, and their means are over the cations. The mean bond length averages each kind of bond's median. The formation energy is from the elements' crystals and molecules, whose runs had their own cutoff and k-meshes, with no correction. The electrons' responses are plain r²SCAN's. The spectrum is of independent electrons on a finer mesh, with the empty bands raised by HSE06's shift. Tauc's line is fitted where α is 30,000 to 200,000 per cm, and no gap is given where it ends well below the cells' lowest transitions. The index is at 633 nm, from ε∞ in a finite field, with that spectrum's dispersion.", "check_against_measurements": {"summary": "Against measurements on dense films and bulk glasses of oxides and oxynitrides, this method's mean error, and its root-mean-square error in a change, were: density 1% low and 5% (45 cases); Young's modulus 18% low and 21% (29 cases); index 1% high and 3% (34 cases); dielectric constant κ 3% low and 37% (76 cases); Tauc gap 13% low and 23% (31 cases, and 1 with no value). Over amorphous materials of all sorts, they were 1% high and 2% for 50 bond lengths, and 1% high and 13% for 53 coordination numbers. No formation energy or thermal conductivity was compared.", "properties": {"density": {"bar": "met", "least_change_taken_as_resolved": "12%"}, "Young's modulus": {"bar": "missed, with an error in a change of 21% (23% among films), against a bar of 11% and 64% for predicting no change", "least_change_taken_as_resolved": "26%"}, "refractive index": {"bar": "missed, with an error in a change of 4.1% among films, against a bar of 3.5% and 19% for predicting no change", "least_change_taken_as_resolved": "7%"}, "dielectric constant κ": {"bar": "missed, with an error in a change of 37% (45% among films), against a bar of 15% and 90% for predicting no change", "least_change_taken_as_resolved": "45%"}, "Tauc gap": {"bar": "missed, with an error in a change of 23%, against a bar of 9% and 39% for predicting no change", "least_change_taken_as_resolved": "26%"}, "mean bond length": {"bar": "missed, with an error in a change of 2.7% among films, against a bar of 2% and 22% for predicting no change", "least_change_taken_as_resolved": "4%"}, "mean coordination number": {"bar": "missed, with an error in a change of 13% (15% among films), against a bar of 10% and 69% for predicting no change", "least_change_taken_as_resolved": "17%"}}}, "atoms_in_the_cell": {"Ca": 15, "N": 6, "O": 56, "Si": 25}, "density_g_per_cm3": 2.693, "youngs_modulus_gpa": 74.017, "mean_coordination": 4.75, "mean_bond_length_angstrom": 2.02, "formation_energy_ev_per_atom": -2.93, "bulk_modulus_gpa": 48.568, "shear_modulus_gpa": 29.702, "failures": [], "structure_from_the_learned_potential": {"cubic_cell_side_angstrom": 11.21, "positions_angstrom": {"Ca": [[10.12, 6.465, 1.696], [4.241, 3.158, 0.511], [9.027, 3.523, 10.733], [1.536, 6.451, 9.396], [3.24, 10.879, 10.304], [3.242, 2.641, 7.883], [5.681, 0.144, 7.347], [9.805, 2.254, 3.238], [5.961, 5.861, 1.802], [1.098, 1.468, 5.436], [9.642, 10.223, 9.384], [8.229, 7.672, 4.366], [4.896, 3.372, 4.769], [6.704, 9.002, 10.325], [7.971, 5.584, 7.914]], "N": [[7.54, 2.911, 3.513], [8.492, 3.267, 7.946], [0.88, 10.824, 9.016], [6.312, 1.421, 1.446], [9.405, 6.45, 6.273], [6.942, 8.939, 5.942]], "O": [[0.603, 5.12, 5.524], [3.964, 6.874, 9.185], [10.462, 9.919, 1.529], [5.132, 10.778, 3.142], [7.263, 5.687, 3.791], [5.567, 2.694, 7.715], [7.636, 1.399, 6.584], [6.91, 4.06, 5.882], [4.218, 5.264, 0.152], [5.007, 7.633, 4.407], [0.367, 9.707, 3.965], [2.431, 8.292, 4.686], [9.095, 8.346, 10.413], [2.967, 2.004, 10.148], [4.963, 1.261, 5.306], [2.467, 8.804, 8.191], [9.33, 9.013, 7.256], [1.776, 3.263, 0.79], [1.811, 10.528, 1.813], [10.116, 1.846, 5.73], [0.888, 1.48, 3.001], [10.608, 4.083, 1.791], [1.64, 3.987, 3.38], [3.146, 5.718, 4.759], [1.871, 4.261, 9.448], [1.43, 5.683, 1.545], [7.456, 10.255, 8.423], [2.792, 7.479, 0.067], [3.317, 0.155, 7.898], [1.008, 8.087, 1.997], [8.977, 1.786, 0.969], [2.835, 0.277, 4.112], [11.157, 6.749, 10.933], [10.358, 6.635, 3.824], [8.094, 10.509, 0.383], [4.956, 10.546, 0.444], [0.25, 2.175, 10.07], [8.366, 11.025, 2.662], [4.829, 9.449, 9.055], [3.417, 7.082, 2.538], [8.974, 5.671, 9.968], [3.56, 1.187, 1.795], [7.102, 4.017, 0.906], [1.138, 1.969, 7.586], [10.712, 7.224, 8.531], [9.94, 1.014, 8.25], [8.45, 8.278, 2.158], [2.694, 3.368, 5.66], [4.497, 9.971, 5.565], [1.479, 10.363, 6.241], [4.545, 7.784, 6.885], [5.549, 7.449, 0.195], [0.343, 8.079, 6.187], [7.248, 7.636, 8.35], [9.415, 4.31, 4.697], [5.134, 3.678, 2.536]], "Si": [[10.303, 5.649, 5.084], [7.045, 2.876, 7.12], [4.41, 0.007, 4.531], [7.644, 8.929, 7.482], [7.787, 4.287, 4.414], [9.872, 7.011, 10.004], [4.043, 8.287, 8.33], [10.229, 7.667, 7.03], [0.983, 4.167, 1.899], [1.666, 2.976, 10.367], [5.36, 8.577, 5.715], [2.209, 0.689, 2.639], [6.625, 3.049, 2.135], [2.015, 10.397, 7.829], [8.848, 9.739, 1.709], [2.163, 7.084, 1.503], [5.023, 0.295, 1.689], [1.154, 9.094, 5.263], [1.969, 4.561, 4.868], [0.322, 1.193, 8.705], [7.883, 0.71, 1.32], [3.468, 7.186, 4.154], [9.2, 1.919, 7.049], [0.59, 9.596, 2.347], [4.262, 6.748, 10.812]]}}, "structure_relaxed_by_dft": {"cubic_cell_side_angstrom": 11.208, "positions_angstrom": {"Ca": [[10.109, 6.475, 1.708], [4.22, 3.15, 0.522], [9.099, 3.555, 10.846], [1.528, 6.444, 9.386], [3.239, 10.87, 10.3], [3.255, 2.614, 7.87], [5.695, 0.15, 7.337], [9.804, 2.25, 3.259], [5.996, 5.871, 1.788], [1.1, 1.464, 5.43], [9.63, 10.227, 9.374], [8.225, 7.674, 4.376], [4.895, 3.38, 4.751], [6.693, 9.016, 10.324], [7.97, 5.575, 7.962]], "N": [[7.539, 2.911, 3.512], [8.506, 3.272, 7.896], [0.872, 10.823, 9.001], [6.312, 1.429, 1.436], [9.397, 6.446, 6.29], [6.945, 8.936, 5.947]], "O": [[0.599, 5.117, 5.553], [3.956, 6.867, 9.176], [10.448, 9.91, 1.527], [5.138, 10.78, 3.142], [7.283, 5.692, 3.783], [5.577, 2.674, 7.709], [7.634, 1.386, 6.563], [6.894, 4.06, 5.866], [4.239, 5.249, 0.137], [5.008, 7.63, 4.403], [0.361, 9.706, 3.96], [2.434, 8.298, 4.678], [9.096, 8.362, 10.445], [2.958, 1.991, 10.144], [4.942, 1.271, 5.304], [2.463, 8.8, 8.174], [9.333, 9.026, 7.254], [1.761, 3.252, 0.794], [1.802, 10.53, 1.8], [10.119, 1.826, 5.708], [0.883, 1.487, 2.995], [10.584, 4.094, 1.756], [1.589, 3.991, 3.392], [3.132, 5.718, 4.75], [1.857, 4.26, 9.452], [1.434, 5.674, 1.54], [7.455, 10.26, 8.427], [2.799, 7.471, 0.059], [3.321, 0.156, 7.894], [1.003, 8.081, 1.996], [8.988, 1.776, 0.999], [2.825, 0.259, 4.105], [11.17, 6.765, 10.944], [10.361, 6.634, 3.837], [8.085, 10.512, 0.38], [4.956, 10.541, 0.442], [0.243, 2.166, 10.067], [8.349, 11.005, 2.668], [4.825, 9.439, 9.053], [3.416, 7.081, 2.527], [8.982, 5.68, 10.003], [3.561, 1.192, 1.799], [7.14, 4.031, 0.92], [1.14, 1.972, 7.579], [10.698, 7.243, 8.545], [9.933, 1.013, 8.238], [8.435, 8.263, 2.161], [2.694, 3.36, 5.652], [4.497, 9.969, 5.566], [1.482, 10.365, 6.231], [4.551, 7.772, 6.88], [5.563, 7.438, 0.171], [0.34, 8.078, 6.188], [7.272, 7.641, 8.361], [9.418, 4.307, 4.701], [5.141, 3.691, 2.523]], "Si": [[10.297, 5.646, 5.102], [7.052, 2.873, 7.097], [4.403, 0.005, 4.529], [7.649, 8.936, 7.48], [7.79, 4.285, 4.412], [9.875, 7.027, 10.024], [4.035, 8.281, 8.321], [10.223, 7.674, 7.036], [0.968, 4.165, 1.895], [1.658, 2.967, 10.366], [5.362, 8.574, 5.713], [2.205, 0.689, 2.634], [6.632, 3.054, 2.131], [2.012, 10.396, 7.821], [8.832, 9.727, 1.702], [2.158, 7.079, 1.494], [5.025, 0.3, 1.687], [1.153, 9.092, 5.259], [1.957, 4.558, 4.874], [0.318, 1.191, 8.695], [7.875, 0.709, 1.33], [3.468, 7.187, 4.144], [9.2, 1.911, 7.031], [0.584, 9.592, 2.34], [4.265, 6.736, 10.8]]}}, "run_times": ["melt and quench on the learned potential PET-MAD-S 1.6 (with VASP's single points, to correct its pressure), 6 runs (97 to 102 atoms): 5,430 to 7,553 s each on 4 vCPUs (AMD EPYC).", "r²SCAN+rVV10 relaxation in VASP, 6 runs (97 to 102 atoms): 264 to 732 s each on 16 vCPUs (AMD EPYC, Intel Xeon).", "r²SCAN response to a field in VASP, 4 runs (97 to 102 atoms): 1,170 to 1,928 s each on 16 vCPUs (AMD EPYC, Intel Xeon).", "r²SCAN+rVV10 force constants in VASP, 4 runs (97 to 102 atoms): 440 to 842 s each on 16 vCPUs (AMD EPYC, Intel Xeon).", "r²SCAN+rVV10 elastic constants in VASP, 6 runs (97 to 102 atoms): 867 to 1,200 s each on 16 vCPUs (AMD EPYC, Intel Xeon).", "HSE06 levels in VASP, 4 runs (97 to 102 atoms): 160 to 276 s each on 16 vCPUs (AMD EPYC, Intel Xeon).", "r²SCAN optical spectrum in VASP, 4 runs (97 to 102 atoms): 776 to 939 s each on 16 vCPUs (AMD EPYC)."]}